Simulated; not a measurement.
{"formula": "Ag2CuF6", "space_group": "P2_1/c", "property": "magnetic ground state among collinear orders", "method": {"name": "r²SCAN+U (U = 3 eV on Cu)", "program": "dft", "known_error": "It can choose the wrong order, or give one to a crystal that really has none, and on three antiferromagnets of divalent Cu in our tests, r²SCAN with a U made the strongest coupling 1.3 to 1.9 times the measured one. Its competing phases and elements may have used any of our builds. Put on one zero, their energies agreed within 0.13 meV per atom in nine of ten, but about one magnetic run in fifty ended in another state."}, "notes": ["The moments are spins alone, and a site's is that within a sphere whose radius is about 0.4 of its atom's shortest bond.", "A label such as F1 counts that element's sites, in the structure's order.", "Where Cu is beyond divalent, the gap and the moments can be false: r²SCAN with a U gave both to LaCuO₃, whose films are paramagnetic metals (Wang et al., arXiv:2504.07369, 2025)."], "caution": "Some of these results are doubtful; see the notes after them.", "values": {"magnetic_order": "antiferromagnetic", "kind_of_order_is_decided_in_this_method": true, "net_moment_μB_per_formula_unit": 0.0, "site_moments_μB": {"Ag": [0.51, -0.51], "Cu": [0.79, -0.79], "F1": [0.13, -0.13, 0.04, -0.04], "F2": [0.14, -0.14, 0.04, -0.04]}, "list_of_orders": [{"order": "the ground state's order (spins opposed in half of the Ag–Cu pairs at 3.08 Å, none of the Ag–Ag pairs at 3.50 Å, all at 3.86 Å, half of the Ag–Cu pairs at 4.03 Å and none of the Cu–Cu pairs at 5.77 Å)", "energy_meV_per_magnetic_atom": -36}, {"order": "spins opposed in half of the Ag–Cu pairs at 3.08 Å, all of the Ag–Ag pairs at 3.50 Å, all at 3.86 Å, half of the Ag–Cu pairs at 4.03 Å and none of the Cu–Cu pairs at 5.77 Å", "energy_meV_per_magnetic_atom": -34}, {"order": "spins opposed in all of the Ag–Cu pairs at 3.08 Å, all of the Ag–Ag pairs at 3.50 Å, all at 3.86 Å, all of the Ag–Cu pairs at 4.03 Å and none of the Cu–Cu pairs at 5.77 Å", "energy_meV_per_magnetic_atom": -34}, {"order": "parallel spins", "energy_meV_per_magnetic_atom": 0}, {"order": "Ag opposed to Cu (spins opposed in all of the Ag–Cu pairs at 3.08 Å, none of the Ag–Ag pairs at 3.50 Å, none at 3.86 Å, all of the Ag–Cu pairs at 4.03 Å and none of the Cu–Cu pairs at 5.77 Å)", "energy_meV_per_magnetic_atom": 3.6}]}, "structure": {"cell": {"a": 5.602, "b": 4.974, "c": 10.413, "beta": 114.25}, "sites": [["Ag", "4e", 0.3164, 0.0264, 0.8186], ["Cu", "2a", 0, 0, 0], ["F", "4e", -0.0138, 0.7268, 0.6471], ["F", "4e", 0.2646, 0.7082, 0.4752], ["F", "4e", 0.3632, 0.1986, 0.1801]], "relaxed_in": "r²SCAN+U (U = 3 eV on Cu)", "starting_structure": "a calculated one from the Alexandria database"}, "ground_state": {"method": "r²SCAN+U", "program": "dft", "energy_above_hull_meV_per_atom": 57}, "notes_on_the_results": {"notes": ["By their coarse meshes of k-points, the list's energies can be several meV off.", "Another structure of this formula, one from OQMD in space group P4_2/mnm, lies 13 meV per atom below the crystal.", "Spins are opposed in half of the Ag–Cu pairs at 3.08 Å and in none of the Ag–Ag pairs at 3.49 Å.", "This is the lowest state found from 38 collinear starts. The list's distances and energies, per Ag or Cu atom, are from rougher runs with fewer k-points, on one structure close to the final one. With the two compared states relaxed and with the full k-points, this state lies 22 meV per Ag or Cu atom below parallel spins. The list leaves out further states, from −34 up.", "In its magnetic order, a distortion shifts atoms by up to 0.01 Å, which is averaged out in the structure that is given.", "The electrons with a U may settle in several states, and this is the lowest that a search found in this cell.", "The crystal has moments on Ag, which has no U, and in our tests on such compounds the gap in r²SCAN+U was typically a third of HSE06's."]}}